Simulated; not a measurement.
{"formula": "GdUTe6", "space_group": "Amm2", "property": "Bader charges", "method": {"name": "r²SCAN+rVV10, with Bader's analysis of the density", "program": "our DFT code", "known_error": "In our tests on over 100 crystals, our DFT code's and VASP's mean charges of an element differed by 0.01 e in the median, and by about 0.3 e at most, in perchlorates, where our DFT code's match a calculation with all the electrons."}, "notes": ["Sites are numbered by element in the order of the structure's list, and are given only where an element's atoms differ by 0.05 e or more.", "A Bader charge is not an oxidation state: in a salt it's usually smaller, and in an alloy it also counts how the atoms share the space.", "Our own script averages the atoms' charges, and gives any maximum of the density on a bond between two like atoms of a non-metal or metalloid to those atoms.", "Electrons between the atoms, as in an electride, count as an atom's unless the density has a maximum there.", "The values leave out spin–orbit coupling.", "The remaining notes are on the crystal's structure and ground state.", "A partly filled 5f shell has several states in r²SCAN, and a calculation can end in one that is up to 0.1 eV per atom above the lowest, with another gap and another ranking of the magnetic orders. In our tests, r²SCAN's volumes for metals with moments on uranium ran from 4% too small to 7% too large.", "DFT can miss strong correlation in the 5f bands of uranium, so the real states at the Fermi level may be quite different.", "r²SCAN+rVV10 can give a metal moments that are too large, or that the real one lacks, and can choose the wrong order."], "caution": "The crystal's structure or ground state is in some doubt; see the notes after the results.", "values": {"mean_charges_e": {"Gd": 1.7, "U": 1.68, "Te": -0.56}, "charges_of_unlike_sites_e": {"Te1": -0.29, "Te2": -0.31, "Te3": -1.05, "Te4": -0.31, "Te5": -1.13, "Te6": -0.29}, "mean_basin_volumes_Å3": {"Gd": 18.4, "U": 22.3, "Te": 33.9}}, "structure": {"cell": {"a": 4.377, "b": 4.333, "c": 25.724}, "sites": [["Gd", "2a", 0, 0, 0], ["U", "2b", 0.5, 0, 0.3369], ["Te", "2a", 0, 0, 0.2409], ["Te", "2a", 0, 0, 0.5961], ["Te", "2a", 0, 0, 0.8737], ["Te", "2b", 0.5, 0, 0.0963], ["Te", "2b", 0.5, 0, 0.4633], ["Te", "2b", 0.5, 0, 0.7409]], "relaxed_in": "r²SCAN+rVV10", "starting_structure": "a calculated one, made by putting other elements into a structure from the Materials Project or the Crystallography Open Database and relaxing it with the learned potential PET-OMat"}, "ground_state": {"method": "r²SCAN+rVV10", "program": "our DFT code", "energy_above_hull_meV_per_atom": 0, "magnetic_order": "ferrimagnetic", "kind_of_order_is_decided_in_this_method": false}, "notes_on_the_results": {"notes": ["The remaining notes are on the crystal's structure and ground state.", "The ground state's moments on uranium are the spins alone, without the orbital moments that spin–orbit coupling brings. The real moments on uranium, and their order, may be quite different, and in many such metals they vanish.", "The magnetic order is undecided, since the lowest states are too close to rank with confidence."]}, "run_times": {"this_property": ["Our DFT code, r²SCAN+rVV10 single point with Bader charges (32 atoms, 120 k-points, spin-polarised): 40 min on 16 vCPUs (Intel Xeon)."]}}